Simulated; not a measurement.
{"formula": "Cr3GaC", "space_group": "Pm-3m", "property": "magnetic moments under pressure", "method": {"name": "r²SCAN, from cells of slightly less and more volume with the shape and atoms relaxed, at 0 K", "program": "dft", "known_error": "In our tests of r²SCAN on three strongly magnetic metals, the net moment's fall with pressure was within 12% of the measured one in two of them, but three times too small in YFe₂, and in 29 crystals whose d ln m/d ln V was 1 or more, another meta-GGA found no magnetic order in half, and typically differed by a factor of two in the rest."}, "notes": ["r²SCAN can give V, Cr or Mn moments that are too large, or that the real metal lacks, and may then make it far too soft. In one test, on ten metals in which a third or more of the atoms were of those elements and had at least 1 μB, three bulk moduli were 24 to 43% below the measured ones, and the rest within 18%.", "The remaining notes are on the crystal's structure and ground state.", "r²SCAN puts the magnetic metals Cr, Fe and Co too low in energy beside many of their compounds, so one that has been made can seem unstable, most of all where that element is among its competing phases.", "r²SCAN can give a metal moments that are too large, or that the real one lacks, and can choose the wrong order."], "structure": {"cell": {"a": 3.952}, "sites": [["Cr", "3c", 0, 0.5, 0.5], ["Ga", "1a", 0, 0, 0], ["C", "1b", 0.5, 0.5, 0.5]], "relaxed_in": "r²SCAN", "starting_structure": "a calculated one from the Alexandria database"}, "values": {"log_moment_slope_with_log_volume": 1.33, "hydrostatic_bulk_modulus_GPa": 146}, "ground_state": {"method": "r²SCAN", "program": "dft", "energy_above_hull_meV_per_atom": 81, "magnetic_order": "ferromagnetic"}, "notes_on_the_results": {"notes": ["With 2% less and more volume (steps of 0.02 in ln V), and the shape and atoms relaxed, in the same magnetic order, the pressure changes by +3.15 and −2.69 GPa, which is a bulk modulus of 146 GPa.", "The integral of the spin density's size, which is 1.70 μB per atom, changes by −2.49% when squeezed and by +2.84% when stretched, so d ln m/d ln V is 1.33. The net moment changes by −0.144 and +0.170 μB per formula unit."]}, "run_times": {"this_property": ["r²SCAN relaxation in a fixed cell, 3 runs (5 atoms, 1,458 k-points, spin-polarised, 1 step): 9 to 12 s each on 4 vCPUs (AMD EPYC), summing to 31 s."]}}